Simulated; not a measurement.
{"title": "Sb in place of N, by its depth in GaN(000-1)-2×2 with Ga adatoms", "sort": "surface segregation", "process": "epitaxy on GaN from the vapour, or its doping, pretreatment or contamination", "equation": "Sb (deep) + N (shallow) → Sb (shallow) + N (deep)", "surface": "GaN(000-1)-2×2 with Ga adatoms: the face that ends in N, with one adatom over a hollow and one rest atom in each 2×2 unit. It is clean.", "series": [{"series": "surface segregation, as the dopant changes (its sublattice: anion sites; crystal: GaN; face: (000-1)-2×2 with metal adatoms; cover: none)", "what_changes": "the dopant", "here": "Sb"}, {"series": "surface segregation, as the face changes (dopant: Sb; its sublattice: anion sites; crystal: GaN; cover: none)", "what_changes": "the face", "here": "(000-1)-2×2 with metal adatoms"}, {"series": "surface segregation, as the crystal changes (dopant: Sb; its sublattice: anion sites; face: (000-1)-2×2 with metal adatoms; cover: none)", "what_changes": "the crystal", "here": "GaN"}], "method": {"slab": "The slab has 10 atomic layers, and was built at the bulk's r²SCAN+rVV10 lattice constants. Its lowest two layers are held, as is the underside's ending of H on three dangling bonds in four and NH₃ on the fourth. The top's reconstruction and cover were chosen, and weren't tested against others. The dopant was relaxed from the lattice's sites. No other form, such as an interstitial, was searched for. For this record DFT relaxed all but the 45 held atoms of the slab's 144 (Ga₆₃SbN₆₂H₁₈), in a periodic cell of 11.01 by 11.01 Å at 120° (1.05 nm²) that is 27.5 Å high.", "dft": "Plane-wave PAW DFT in our DFT code, with a cutoff of 510 eV (around which the plane waves fade out), a 2×2 mesh of k-points shifted from Γ by 0.5 and 0.5 of a step, Gaussian smearing of 0.02 eV and a dipole correction. Structures were converged on r²SCAN+rVV10's own forces, to 0.03 eV/Å unless a doubt says otherwise, by our optimiser, in which a learned potential only chooses the next point. Each energy is then a single point with a search for lower electronic states, magnetic ones included. The values in HSE06-D3(BJ), rev-vdW-DF2 and RPBE are such single points on r²SCAN+rVV10's structures, and not those methods' own minima or saddles. RPBE has no dispersion term, so can put a state that dispersion binds, as it does a large adsorbed molecule, far too high.", "search": "Each slab was relaxed by DFT from the built lattice, with no search for rebuilt forms, so a lower form may exist."}, "known_errors": ["This sort of step missed our check against measurements. Against 6 measured segregation enthalpies on Si(001) and Ge(001), r²SCAN+rVV10 was off by 0.29 eV on average (53% of their mean size), and too low in 4. On the same structures the error was 0.30 eV (53%) in HSE06-D3(BJ), 0.26 eV (47%) in rev-vdW-DF2, 0.28 eV (51%) in RPBE. Of 9 differences over 0.3 eV between those cases, r²SCAN+rVV10 had the right sign in 8, and was off by 0.39 eV (72%) on average. The references are all one laboratory's, from growth that may not have reached equilibrium, and no compound was checked.", "On our structures, mostly of non-metals, VASP's single points repeated 133 of r²SCAN+rVV10's barriers to 0.008 eV on average (1% of their mean size), and 159 reaction energies to 0.012 eV (1%). A finer k-mesh moved such values by under 0.01 eV on average (under 1%), and by 0.17 eV at most.", "Segregation energies can depend more on the k-mesh than that average, where the dopant gives a carrier. A dopant can also give its carrier to the surface's own states, and its energy then needn't have levelled off by the deep reference's layer.", "Energies are electronic ones, extrapolated to no smearing, with no zero-point, thermal or entropy terms and no spin–orbit coupling. They hold for this slab and coverage, and the slab's size wasn't varied for this case."], "values": [{"quantity": "segregation energy to the top atomic layer (a site that bears an adatom)", "definition": "The neutral slab's energy with the Sb atom there, less that with it in the fifth atomic layer, so it's negative where the shallower site is favoured. There is one Sb atom to 105 Å² of the face, so neither state is the dilute bulk's. Where a layer has several such sites, the lowest counts.", "eV": {"r²SCAN+rVV10": -4.83, "HSE06-D3(BJ)": -4.66, "rev-vdW-DF2": -4.65, "RPBE": -4.84}, "agreement": "The slab's 3 methods with dispersion agree on the sign, and span 0.18 eV, or 4% of r²SCAN+rVV10's value. RPBE, without dispersion, has the same sign as r²SCAN+rVV10."}, {"quantity": "segregation energy to the top atomic layer (a threefold site)", "definition": "As for the value before, at this site.", "eV": {"r²SCAN+rVV10": -4.34, "HSE06-D3(BJ)": -4.12, "rev-vdW-DF2": -4.33, "RPBE": -4.44}, "agreement": "The slab's 3 methods with dispersion agree on the sign, and span 0.22 eV, or 5% of r²SCAN+rVV10's value. RPBE, without dispersion, has the same sign as r²SCAN+rVV10."}, {"quantity": "segregation energy to the third atomic layer", "definition": "As for the value before, at this site.", "eV": {"r²SCAN+rVV10": -2.4, "HSE06-D3(BJ)": -2.4, "rev-vdW-DF2": -2.43, "RPBE": -2.49}, "agreement": "The slab's 3 methods with dispersion agree on the sign, and span 0.03 eV, or 1% of r²SCAN+rVV10's value. RPBE, without dispersion, has the same sign as r²SCAN+rVV10."}], "states": {"about": "All of these are r²SCAN+rVV10's, unless a key names another method. An atom's number is its place in the cell, and a bonded neighbour is any atom within about 1.3 times the sum of the covalent radii, which at a saddle can be a mere contact. A slab's gap and edges are those of the whole thin slab at its k-points, surface states and underside included, so they aren't the material's own. Those points omit Γ, so they can overstate even the slab's gap, and serve only to compare states. The dipole is the whole cell's, and is positive where its positive end is on top.", "each": [{"state": "Sb in the top atomic layer (a site that bears an adatom)", "formula": "Ga₆₃SbN₆₂H₁₈", "forms_relaxed_by_dft": 1, "bonded_neighbours_Å": {"Sb5": "Ga143 2.52, Ga15 2.69, Ga19 2.83, Ga18 2.83"}, "bader_charges_e": {"Sb5": -0.46}, "gap_eV": {"r²SCAN+rVV10": 0.42, "HSE06-D3(BJ)": 0.92}, "band_edges_from_the_vacuum_eV": {"r²SCAN+rVV10": {"highest_filled": -4.39, "lowest_empty": -3.97}, "HSE06-D3(BJ)": {"highest_filled": -4.47, "lowest_empty": -3.55}}, "dipole_e_Å": -0.29, "positions_Å": "Sb5 1.74 3.01 20.73; Ga15 0.79 1.37 18.81; Ga18 3.77 3.12 18.77; Ga19 0.82 4.82 18.77; Ga143 2.99 5.18 20.47"}, {"state": "Sb in the top atomic layer (a threefold site)", "formula": "Ga₆₃SbN₆₂H₁₈", "forms_relaxed_by_dft": 1, "bonded_neighbours_Å": {"Sb4": "Ga13 2.62, Ga16 2.62, Ga18 2.62"}, "bader_charges_e": {"Sb4": -0.37}, "gap_eV": {"r²SCAN+rVV10": 0.64, "HSE06-D3(BJ)": 1.12}, "band_edges_from_the_vacuum_eV": {"r²SCAN+rVV10": {"highest_filled": -4.61, "lowest_empty": -3.96}, "HSE06-D3(BJ)": {"highest_filled": -4.66, "lowest_empty": -3.54}}, "dipole_e_Å": -0.29, "positions_Å": "Sb4 4.59 1.59 20.51; Ga13 3.71 0.07 18.57; Ga16 6.34 1.59 18.57; Ga18 3.71 3.11 18.57"}, {"state": "Sb in the third atomic layer", "formula": "Ga₆₃SbN₆₂H₁₈", "forms_relaxed_by_dft": 2, "bonded_neighbours_Å": {"Sb27": "Ga41 2.46, Ga39 2.46, Ga37 2.46, Ga15 2.51"}, "bader_charges_e": {"Sb27": -0.64}, "gap_eV": {"r²SCAN+rVV10": 0.91, "HSE06-D3(BJ)": 1.31}, "band_edges_from_the_vacuum_eV": {"r²SCAN+rVV10": {"highest_filled": -4.43, "lowest_empty": -3.53}, "HSE06-D3(BJ)": {"highest_filled": -4.36, "lowest_empty": -3.04}}, "dipole_e_Å": -0.2, "positions_Å": "Ga15 0.92 1.59 19.72; Sb27 0.92 1.59 17.21; Ga37 1.98 -0.25 15.96; Ga39 -1.20 1.59 15.96; Ga41 1.98 3.42 15.96"}, {"state": "Sb in the fifth atomic layer", "formula": "Ga₆₃SbN₆₂H₁₈", "forms_relaxed_by_dft": 2, "bonded_neighbours_Å": {"Sb53": "Ga63 2.37, Ga67 2.38, Ga66 2.38, Ga41 2.40"}, "bader_charges_e": {"Sb53": -0.69}, "gap_eV": {"r²SCAN+rVV10": 0.47, "HSE06-D3(BJ)": 0.86}, "band_edges_from_the_vacuum_eV": {"r²SCAN+rVV10": {"highest_filled": -4.29, "lowest_empty": -3.82}, "HSE06-D3(BJ)": {"highest_filled": -4.19, "lowest_empty": -3.33}}, "dipole_e_Å": -0.27, "positions_Å": "Ga41 1.82 3.16 16.69; Sb53 1.82 3.16 14.29; Ga63 0.74 1.28 13.33; Ga66 4.02 3.19 13.36; Ga67 0.75 5.07 13.36"}]}, "run_times": ["r²SCAN+rVV10 relaxation in our DFT code, with the learned potential PET-MAD choosing the steps, 7 runs (144 atoms): 153 to 1,867 s each on 16 vCPUs (AMD EPYC, Intel Xeon).", "r²SCAN+rVV10 single point in our DFT code, with a search for lower electronic states, 7 runs (144 atoms): 216 to 1,851 s each on 16 vCPUs (AMD EPYC, Intel Xeon).", "rev-vdW-DF2 single point in our DFT code, with a search for lower electronic states, 4 runs (144 atoms): 162 to 493 s each on 16 vCPUs (AMD EPYC, Intel Xeon).", "RPBE single point in our DFT code, with a search for lower electronic states, 4 runs (144 atoms): 115 to 330 s each on 16 vCPUs (AMD EPYC, Intel Xeon).", "HSE06-D3(BJ) single point in our DFT code, with a search for lower electronic states, 4 runs (144 atoms): 26 to 43 s each on one H100."]}